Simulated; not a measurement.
{"formula": "YbAgO2", "space_group": "R-3m", "property": "orbital make-up of the electronic states", "method": {"name": "r²SCAN, with Löwdin's projections of the states", "program": "our DFT code", "known_error": "In our tests on 61 crystals, our DFT code and VASP agreed within 0.05 eV on a centre and 1 point on a share nine times in ten, but another choice of orbitals often changes a share by 10 to 60% of itself, and typically moves a centre by 0.1 eV, or by 0.3 for an early metal's d and 0.7 for a metal's p."}, "notes": ["Our DFT code projects the states on free atoms' orbitals, made orthogonal by Löwdin's method, and our own script averages over energy, so counts and shares are approximate.", "A shell's centre is the mean energy of the middle 80% of its filled states, over all its element's atoms, and its marks are the means around their 10% and 90% points. Its count includes its share of the bonds, so a formally empty shell has one too.", "What a shell has below the lowest energy that is counted, as in the 2s bands of N, O and F, is left out, so its count can be short.", "Energies are from the valence-band top, and states are counted down to −12 eV. A shell may have gaps between its marks, so its centre is a mean and needn't be a level. Weight in a distant band can pull a mark far out, and the centre too.", "The shares of the highest filled and the lowest empty state are means over any states that are degenerate with them. Those within 0.3 eV can differ, since a flatter band nearby can outweigh that state.", "The rest of the states lies in shells that aren't named, such as most elements' outer s, or in no orbital, as between the atoms. Most metals' empty p shells aren't projected on, so their neighbours' counts and shares take in part of that weight.", "The d shell of Yb is wide enough to take in part of the neighbours' states, so its weight in the filled states can be too high.", "These states are calculated without spin–orbit coupling, which would split Yb 4f.", "The remaining notes are on the crystal's structure and ground state.", "r²SCAN binds trivalent Yb too weakly, by about 0.6 eV for each Yb atom beyond its usual error, and divalent YbCl₂ by 0.4, in our tests against measurement. It also puts Yb's filled 4f levels too high, which narrows the gap of a compound of divalent Yb or closes it.", "Beside the open 4f shell of trivalent Ce, Eu or Yb, the gap in r²SCAN usually opens at the 4f levels, and was 4 to 8 times too narrow in our tests on five oxides.", "With spin–orbit coupling a gap in r²SCAN is usually too narrow, so it needn't be nearer the real one than the gap without.", "r²SCAN can choose the wrong magnetic order, or give one to a crystal that really has none."], "caution": "The crystal's structure or ground state is in some doubt; see the notes after the results.", "values": {"filled_shells": {"Ag 4d": {"electrons_per_atom": 9.7, "centre_eV": -3.04, "lower_mark_eV": -4.6, "upper_mark_eV": -1.3}, "Yb 5d": {"electrons_per_atom": 1.3, "centre_eV": -3.41, "lower_mark_eV": -5.1, "upper_mark_eV": -1.4}, "Yb 4f": {"electrons_per_atom": 13.1, "centre_eV": -1.56, "lower_mark_eV": -2.7, "upper_mark_eV": -0.6}, "O 2p": {"electrons_per_atom": 5.0, "centre_eV": -3.03, "lower_mark_eV": -4.9, "upper_mark_eV": -1.0}}, "shares_within_0.3_eV_of_the_valence_band_top_percent": {"Yb 4f": 62, "O 2p": 30, "Ag 4d": 5, "Yb 5d": 1, "the rest": 2}, "shares_within_0.3_eV_of_the_conduction_band_bottom_percent": {"Yb 4f": 88, "O 2p": 9, "Ag 4d": 1, "the rest": 2}, "shares_of_the_highest_filled_state_percent": {"Yb 4f": 52, "O 2p": 41, "Ag 4d": 6, "the rest": 1}, "shares_of_the_lowest_empty_state_percent": {"Yb 4f": 88, "O 2p": 8, "Ag 4d": 1, "Yb 5d": 1, "the rest": 2}}, "structure": {"cell": {"a": 3.435, "c": 18.54}, "sites": [["Ag", "3a", 0, 0, 0], ["Yb", "3b", 0, 0, 0.5], ["O", "6c", 0, 0, 0.1111]], "relaxed_in": "r²SCAN", "starting_structure": "a calculated one from the Materials Project"}, "ground_state": {"method": "r²SCAN", "program": "our DFT code", "energy_above_hull_meV_per_atom": 0, "magnetic_order": "antiferromagnetic", "kind_of_order_is_decided_in_this_method": false}, "notes_on_the_results": {"notes": ["The remaining notes are on the crystal's structure and ground state.", "The magnetic order is undecided, since the lowest states are too close to rank with confidence.", "The gap depends on the order: in r²SCAN and on the same k-points, another state, with a net moment of 1.0 μB per formula unit, has a gap that is 0.16 eV narrower."]}, "run_times": {"this_property": ["Our DFT code, r²SCAN single point with density of states (8 atoms, 10×10×10 k-mesh, 19×19×19 k-mesh for the density of states, spin-polarised): 85 s on 16 vCPUs (AMD EPYC)."]}}